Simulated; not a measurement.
{"formula": "Ac2UAs2N2", "space_group": "C2/m", "property": "Bader charges", "method": {"name": "r²SCAN, with Bader's analysis of the density", "program": "our DFT code", "known_error": "In our tests on over 100 crystals, our DFT code's and VASP's mean charges of an element differed by 0.01 e in the median, and by about 0.3 e at most, in perchlorates, where our DFT code's match a calculation with all the electrons."}, "notes": ["A Bader charge is not an oxidation state: in a salt it's usually smaller, and in an alloy it also counts how the atoms share the space.", "Our own script averages the atoms' charges, and gives any maximum of the density on a bond between two like atoms of a non-metal or metalloid to those atoms.", "The values leave out spin–orbit coupling.", "The remaining notes are on the crystal's structure and ground state.", "In our tests against measurement, r²SCAN bound U₂N₃ too strongly, by 0.12 to 0.15 eV per atom, though it had UN's formation energy right."], "values": {"mean_charges_e": {"Ac": 1.99, "U": 2.15, "As": -1.54, "N": -1.53}, "mean_basin_volumes_Å3": {"Ac": 24.4, "U": 18.0, "As": 33.0, "N": 15.1}}, "structure": {"cell": {"a": 12.183, "b": 4.202, "c": 7.384, "beta": 120.47}, "sites": [["Ac", "4i", 0.1883, 0, 0.7208], ["U", "2a", 0, 0, 0], ["As", "4i", 0.4465, 0, 0.6911], ["N", "4i", 0.1752, 0, 0.0753]], "relaxed_in": "r²SCAN", "starting_structure": "a calculated one from the Alexandria database"}, "ground_state": {"method": "r²SCAN", "program": "our DFT code", "energy_above_hull_meV_per_atom": 12, "magnetic_order": "none"}, "notes_on_the_results": {"notes": ["The remaining notes are on the crystal's structure and ground state.", "At its size, the gap in r²SCAN is typically 20 to 40% too narrow, by our tests, and can be under half the real one."]}, "run_times": {"this_property": ["Our DFT code, r²SCAN single point with Bader charges (7 atoms, 225 k-points): 37 s on 4 vCPUs (Intel Xeon)."]}}